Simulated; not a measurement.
{"formula": "PtIn6Ga2O8", "space_group": "Fm-3m", "property": "Raman spectrum", "method": {"name": "harmonic modes at Γ, from force constants, Born charges and Raman tensors by perturbation theory in r²SCAN, with Placzek's formula for a powder's areas at 532 nm and 300 K, off resonance", "program": "The DFT code, with our own scripts for the modes, their symmetries and their areas", "known_error": "In our tests on 40 insulators, half of 110 measured Raman lines were met within 1.4%, and nine in ten within 7%; the line of largest area was the one that is measured strongest in 8 of 10 crystals (whose spectra we took from memory), and no efficiency was set against a measured one."}, "notes": ["Strongest means of largest area. Widths aren't calculated, and a narrow line may stand taller.", "Only a few kinds of bond are examined in naming a mode's motion, so it may also stretch others.", "The values leave out spin–orbit coupling.", "The remaining notes are on the crystal's structure and ground state.", "The gap of an oxide of Zn, Cd, In or tetravalent Sn in r²SCAN is often half the real one.", "With spin–orbit coupling a gap in r²SCAN is usually too narrow, so it needn't be nearer the real one than the gap without."], "caution": "Some of these results are doubtful; see the notes after them.", "structure": {"cell": {"a": 10.03}, "sites": [["Pt", "4a", 0, 0, 0], ["In", "24e", 0.2537, 0, 0], ["Ga", "8c", 0.25, 0.25, 0.25], ["O", "32f", 0.3587, 0.3587, 0.3587]], "relaxed_in": "r²SCAN", "starting_structure": "a calculated one from the Materials Project"}, "values": {"lines_allowed_by_symmetry": 8, "strongest_line_cm-1": 254, "strongest_line_percent_of_area": 79, "strongest_line_efficiency_1e-9_per_cm_per_sr": 3900, "total_efficiency_1e-9_per_cm_per_sr": 5000, "lines": [{"frequency_cm-1": 115, "symmetry": "T2g", "area_percent_of_strongest": 8, "kinetic_energy_and_motion": "In 62%, Ga 32%"}, {"frequency_cm-1": 181, "symmetry": "Eg", "area_percent_of_strongest": 5, "kinetic_energy_and_motion": "In 98%"}, {"frequency_cm-1": 227, "symmetry": "T2g", "area_percent_of_strongest": 2, "kinetic_energy_and_motion": "Ga 52%, In 37%"}, {"frequency_cm-1": 254, "symmetry": "A1g", "area_percent_of_strongest": 100, "kinetic_energy_and_motion": "In 100%"}, {"frequency_cm-1": 403, "symmetry": "T2g", "area_percent_of_strongest": 5, "kinetic_energy_and_motion": "O 98%; bends GaO₄ groups"}, {"frequency_cm-1": 448, "symmetry": "Eg", "area_percent_of_strongest": 5, "kinetic_energy_and_motion": "O 98%; bends GaO₄ groups"}, {"frequency_cm-1": 491, "symmetry": "T2g", "area_percent_of_strongest": "<1", "kinetic_energy_and_motion": "O 85%; stretches Ga–O antisymmetrically"}, {"frequency_cm-1": 626, "symmetry": "A1g", "area_percent_of_strongest": 1, "kinetic_energy_and_motion": "O 100%; stretches Ga–O symmetrically"}], "optical_modes_by_where_symmetry_allows_them": {"Raman": "2A1g + 2Eg + 4T2g", "infrared": "5T1u", "neither Raman nor infrared": "A2u + Eu + 2T1g + 2T2u"}, "mean_electronic_permittivity": 6.63}, "ground_state": {"method": "r²SCAN", "program": "dft", "energy_above_hull_meV_per_atom": 0, "magnetic_order": "none"}, "notes_on_the_results": {"notes": ["In the vibration at 254 cm⁻¹, with the largest move of an atom taken as 0.1 Å, the first-order changes of length include +0.05 Å for In–O (2.26 Å long) and −0.10 Å for Pt–In (2.54 Å long).", "With a least direct gap of only 1.01 eV in r²SCAN, the Raman strengths are rough, and in our test a gap of 1.2 eV gave ZnO the wrong strongest line. They grow fast as a gap narrows, so any error in the gap shows in them, and a laser of 2.33 eV that is near the real gap, or above it, gives other strengths, by resonance.", "A separate calculation of its harmonic spectrum, by frozen waves, found no imaginary mode at its own wavevectors."]}, "run_times": {"this_property": ["r²SCAN DFPT Γ-point phonons, permittivity and Born charges with their ground state (17 atoms, 5×5×5 k-mesh, further k-points of its own for the field's response): 1.8 min on 16 vCPUs (AMD EPYC).", "r²SCAN DFPT Raman tensors and χ⁽²⁾ with their ground state (17 atoms, 4×4×4 k-mesh, 7×7×7 k-mesh for the density and further k-points of its own for the field's response): 4.4 min on 16 vCPUs (AMD EPYC).", "Together these used 1.7 vCPU-hours."]}}